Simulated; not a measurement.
{"step": "TiCpNCl* → TiCpCl* + N*", "abbreviations": {"Cp": "cyclopentadienyl, C5H5"}, "face": "TiN(100)", "about": "Part of a network of reactions for the thermal atomic layer deposition of TiN on itself. The slab was cut from the crystal at rev-vdW-DF2's lattice (a = 4.230 Å), and is 6.4 Å thick, with its lowest 50% of atoms held and N and Ti outermost. In rev-vdW-DF2 it had the lowest surface energy of 6 endings with the film's own formula, of 6 low-index faces that aren't polar, each in its smallest cell. In rev-vdW-DF2's tests of this slab with Cl, CO and an adatom, a finer k-mesh than the energies' moved an energy of adsorption by up to 0.03 eV (1.4%), a wider cell (where the site was the same) by 0.010 eV (0.5%), and more held layers by 0.12 eV (6.2%), where the percentages are of those energies' mean size. Its low work function can bring the program's warning of density in the vacuum, but 7.5 Å more vacuum moved the energies of NH₃, NH₂ and Br by under 0.001 eV (0.1% of their binding). Vibrations are taken on a rigid slab, so by the reduced mass the stretch of a bond to one of its N, other than H's, can be a quarter or more too low.", "method": "Plane-wave PAW DFT in our DFT code. rev-vdW-DF2 made the structures and vibrations, from starts that learned potentials proposed, and r²SCAN+rVV10, optB88-vdW and RPBE are single points on those structures. optB88-vdW is close kin to rev-vdW-DF2, so their agreement shows little, and RPBE has no dispersion, so it binds large fragments too weakly. A star marks what is adsorbed. Each fragment is alone in its cell on a clean face, where a film that grows is crowded and rough. Energies are electronic, with no zero-point energy unless they say so. The slab is Ti48N48, with its lowest 48 atoms held, in a cell of 1.07 nm² by 25 Å, with a dipole correction. Its k-mesh is 2×2 shifted for structures and 3×3 for energies, which are extrapolated from a Gaussian smearing of 0.2 eV. Each energy had a search for lower electronic states. rev-vdW-DF2's also tested for a magnet, and the other methods have spin only where it found one. Wavenumbers are with the slab held still, so by the reduced mass the stretch of a bond to one of its atoms is too low, by up to about half where that atom is much the lighter. Reactants and products are each at their lowest found, and apart, from runs that aren't among those timed here. Atoms count as bonded within 1.22 times the sum of their covalent radii plus 0.1 Å, and hollows of different stacking aren't told apart.", "search": "The learned potential PET-MAD began 18 scans and 40 guesses with the bonds half made, and refined the lowest, which it also tried at 24 other places. Another learned potential climbed from 32 copies of the lowest tops. DFT tried 2 of the lowest paths, and a lower one may exist. Moves between sites and conformers are taken to be faster than the step. One calculator jumped between all these structures, which is the likely cause of any warning on its trajectory's energy.", "known_errors": ["Against 15 barriers of small molecules on Ru, Rh, Ir and NiAl, derived from measurements (three are those of functionals that match molecular beams, one of them RPBE), the mean absolute error was 0.41 eV (46% of the mean size) in rev-vdW-DF2, 0.50 (55%) in r²SCAN+rVV10, 0.35 (39%) in optB88-vdW and 0.16 (18%) in RPBE. On average rev-vdW-DF2 put the 7 from the gas 0.56 eV (77%) too low, the 5 splittings on the surface 0.29 eV (31%) too low and the 3 recombinations 0.28 eV (22%) too high. In rev-vdW-DF2, 29 differences between them of over 0.2 eV (0.87 on average) were 58% off, and 86% had the right sign. So rev-vdW-DF2 missed our pass mark (0.2 eV and 25%, with differences under 50% off and 85% right in sign). RPBE met it. Trends between faces are barely tested. No measured case had a halogen, a precursor or a large ligand, or was on Mo or a silicide.", "In all 26 whole reactions that were checked against tabulated enthalpies (of metal halides, carbonyls and RuO₄), all four methods put the way from the gaseous precursor to the film too far uphill, by a mean 1.6 to 1.9 eV a molecule (47% to 57% of the mean size). Their spread doesn't show this error, and how it's shared among the steps is unknown.", "A random 162 steps were searched again on PET-MAD alone, about three times as hard and from another seed. In rev-vdW-DF2 its top was over 0.1 eV lower (about 14% of a typical barrier) in 24, and that much higher in 11. Only 10 of the lower ones were converged saddles that lead to the products, and those were at most 0.5 eV lower.", "As a test of the program alone, VASP made r²SCAN+rVV10 single points on the same structures for 1099 steps of smaller fragments without spin. Its barriers differed from our DFT code's by a mean 0.004 eV (0.6% of their mean size), and by at most 0.03."], "outcome": "The top is a saddle that was converged on DFT's forces, with a negative curvature along its mode. DFT relaxations from its two sides gave the structures before and after it. Those could stop at 0.05 eV/Å, so either may be a shelf and no true minimum.", "top_above_the_reactants_eV": {"rev-vdW-DF2": 2.51, "r²SCAN+rVV10": 2.71, "optB88-vdW": 2.63, "RPBE": 2.64, "range": "0.20 eV, 8% of their mean size (0.20 eV without RPBE)"}, "reaction_energy_eV": {"rev-vdW-DF2": 2.33, "r²SCAN+rVV10": 2.51, "optB88-vdW": 2.46, "RPBE": 2.47, "range": "0.18 eV, 7% of their mean size (0.18 eV without RPBE)", "signs": "agree"}, "rates": {"about": "By transition-state theory, at kT/h over the highest in free energy of the top and the two sides, with no tunnelling, diffusion or count of equivalent paths. Where two fragments meet, a constant is per site, and is to be multiplied by both coverages. The adsorbate's atoms vibrate harmonically on a rigid slab, with imaginary modes and those under 50 cm⁻¹ raised to that, which understates the entropy of what is loosely bound.", "°C": [200, 300, 400], "forward": {"rev-vdW-DF2_zero_point_change_to_the_top_eV": -0.04, "rev-vdW-DF2_prefactor_over_the_top_at_300_°C_per_s": "5.8e+12", "log10_rate_constant_per_s": {"rev-vdW-DF2": [-13.6, -9.0, -5.7], "r²SCAN+rVV10": [-15.7, -10.7, -7.2], "optB88-vdW": [-14.9, -10.1, -6.7], "RPBE": [-15.0, -10.1, -6.7], "range": [2.1, 1.7, 1.5], "range_without_RPBE": [2.1, 1.7, 1.5]}}, "backward": {"rev-vdW-DF2_zero_point_change_to_the_top_eV": -0.02, "rev-vdW-DF2_prefactor_over_the_top_at_300_°C_per_s": "5.0e+12", "log10_rate_constant_per_s": {"rev-vdW-DF2": [11.0, 11.3, 11.6], "r²SCAN+rVV10": [10.7, 11.1, 11.4], "optB88-vdW": [11.0, 11.3, 11.5], "RPBE": [11.1, 11.4, 11.6], "range": [0.4, 0.3, 0.2], "range_without_RPBE": [0.3, 0.2, 0.2]}}}, "in_rev-vdW-DF2": {"apart": {"TiCpNCl*": "Ti to 1 N and 4 Ti; Cl to 1 Ti; N to 1 Ti", "TiCpCl*": "Ti to 1 N and 4 Ti; C to 1 Ti; Cl to 1 Ti", "N*": "N to 1 N and 2 Ti"}, "along_the_path": {"before": {"eV_against_the_top_on_the_structures_mesh": -0.79, "parting_Ti1–N13_Å": 1.9, "bonded": "Ti to 1 N and 4 Ti; Cl to 1 Ti; N to 1 N and 2 Ti"}, "top": {"eV_against_the_top_on_the_structures_mesh": 0.0, "parting_Ti1–N13_Å": 2.94, "bonded": "Ti to 1 N and 4 Ti; Cl to 1 Ti; N to 1 N and 2 Ti"}, "after": {"eV_against_the_top_on_the_structures_mesh": -0.07, "parting_Ti1–N13_Å": 3.45, "bonded": "Ti to 1 N and 4 Ti; Cl to 1 Ti; N to 1 N and 2 Ti"}}, "at_the_top": {"bonds_to_the_slab_Å": {"Ti1–N(s)": [1.99], "Ti1–Ti(s)": [2.98, 3.06, 3.08, 3.1], "Cl12–Ti(s)": [2.55], "N13–N(s)": [1.4], "N13–Ti(s)": [2.02, 2.15]}, "own_bonds_Å": {"Ti1–C2": 2.42, "Ti1–C4": 2.39, "C2–C4": 1.42, "Ti1–C6": 2.31, "C4–C6": 1.42, "Ti1–C8": 2.28, "C6–C8": 1.44, "Ti1–C10": 2.35, "C2–C10": 1.41, "C8–C10": 1.43, "Ti1–Cl12": 2.36}, "bader_charge_e": -0.62, "bader_charges_e": {"Ti1": 1.44, "C2": -0.12, "C4": -0.13, "C6": -0.18, "C8": -0.26, "C10": -0.14, "Cl12": -0.69, "N13": -0.81}, "work_function_eV": {"clean": 3.17, "with_it": 3.5}, "d_band_centre_of_the_bonded_atoms_when_clean_eV": 0.79, "moment_of_the_cell_μB": 0.36, "largest_move_of_a_slab_atom_Å": 0.18, "wavenumbers_cm-1": "107i 62 76 83 88 113 179 196 238 272 321 352 375 400 589 591 675 750 769 782 814 826 854 884 981 995 1045 1054 1106 1238 1327 1354 1406 1423 3062 3128 3137 3147 3158", "structure_Å": "Ti1 0.00 0.00 2.03; C2 0.61 -0.02 4.37; H3 0.15 -0.72 5.05; C4 0.10 1.27 4.05; H5 -0.80 1.72 4.45; C6 0.94 1.85 3.05; H7 0.86 2.85 2.65; C8 1.97 0.89 2.75; H9 2.87 1.08 2.16; C10 1.75 -0.26 3.58; H11 2.34 -1.17 3.56; Cl12 -2.25 -0.49 2.52; N13 1.80 -2.15 1.14; Ti(s) 1.98 0.60 -0.12; Ti(s) -2.29 -0.40 -0.03; Ti(s) 0.21 -2.18 -0.10; Ti(s) -0.61 2.16 -0.08; N(s) -0.12 0.01 0.04; Ti(s) 2.68 -3.71 -0.05; N(s) 2.36 -1.53 0.02"}}, "run_times": ["a search for a fragment's poses with the learned potential PET-MAD (109 atoms): 657 s on 16 vCPUs (Intel Xeon).", "a search for a step's saddles with the learned potential PET-MAD (109 atoms): 1,376 s on 16 vCPUs (Intel Xeon).", "rev-vdW-DF2 search for a saddle and its ends in our DFT code, with the learned potential PET-MAD choosing the steps, 2 runs (109 atoms): 1,033 to 1,474 s each on 16 vCPUs (AMD EPYC, Intel Xeon).", "rev-vdW-DF2 relaxation of a slab in our DFT code (96 atoms): 72 s on 16 vCPUs (Intel Xeon).", "rev-vdW-DF2 single point on a slab in our DFT code, with a search for lower electronic states, 2 runs (96 atoms): 53 to 339 s each on 16 vCPUs (AMD EPYC, Intel Xeon).", "r²SCAN+rVV10 single point on a slab in our DFT code, with a search for lower electronic states (96 atoms): 141 s on 16 vCPUs (AMD EPYC).", "optB88-vdW single point on a slab in our DFT code, with a search for lower electronic states (96 atoms): 53 s on 16 vCPUs (AMD EPYC).", "RPBE single point on a slab in our DFT code, with a search for lower electronic states (96 atoms): 125 s on 16 vCPUs (Intel Xeon).", "searches for saddles and their ends with a learned potential, and not DFT (109 atoms): 22 s on one shared H100.", "rev-vdW-DF2 single point on a slab in our DFT code, with a search for lower electronic states (109 atoms): 232 s on 32 vCPUs (AMD EPYC).", "r²SCAN+rVV10 single point on a slab in our DFT code, with a search for lower electronic states (109 atoms): 259 s on 32 vCPUs (AMD EPYC).", "optB88-vdW single point on a slab in our DFT code, with a search for lower electronic states (109 atoms): 241 s on 32 vCPUs (AMD EPYC).", "RPBE single point on a slab in our DFT code, with a search for lower electronic states (109 atoms): 179 s on 32 vCPUs (AMD EPYC).", "rev-vdW-DF2 force constants of an adsorbate by finite differences in our DFT code, 3 runs (109 atoms): 677 to 3,626 s each on 16 vCPUs (AMD EPYC, Intel Xeon)."]}